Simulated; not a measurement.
{"formula": "Sn5SeS4", "space_group": "C2/m", "property": "Seebeck coefficient against doping and temperature", "of": {"carriers": "electrons"}, "method": {"name": "Boltzmann equation at a constant relaxation time, on HSE06's bands with spin–orbit coupling, as our own script fitted them to its levels and r²SCAN's", "program": "The DFT code and BoltzTraP2 26.3.1", "known_error": "In our tests on 16 doped crystals with gaps under 1 eV in r²SCAN, it missed 66 measured coefficients by 20 μV/K in the median, and nine in ten by under 70. Our checks add no k-points between the lines that a note describes, so a value can occasionally be off by several times what they show, above all where many bands cross near an edge, as in a supercell."}, "notes": ["Each mass is that of one parabolic band with as many electrons and the same conductivity or Seebeck coefficient. Those are of the electrons alone, and count the undoped crystal's own among them.", "The values without an axis are for grains of all orientations side by side. In so low a symmetry the axes are the conductivity's principal ones, which are found anew at each doping and temperature.", "While one sign of carrier conducts, the coefficient depends on how the relaxation time changes with energy, and not on its length. The second set of values has scattering in proportion to the density of states, which in doped crystals missed measurements by more, nearly always falling short, and sometimes had the wrong sign.", "The highest power factor is sought among the dopings of 10¹⁷ to 10²¹ per cm³ that give the coefficient the carriers' own sign, and leave the Fermi level within 0.5 eV of the gap.", "Doping only moves the Fermi level in the static crystal's bands, which is crude at 10²¹ per cm³. Phonon drag and polarons are left out, and whether the crystal can be so doped or so heated isn't calculated.", "The remaining notes are on the crystal's structure and ground state.", "The ground state's two gaps alone don't show whether spin–orbit coupling has inverted the bands."], "caution": "Some of these results are doubtful; see the notes after them.", "values": {"net_doping_per_cm3": [1e+18, 1e+19, 1e+20, 1e+21], "seebeck_coefficient_microvolt_per_K": {"300 K": [null, -237, -80, -26], "600 K": [-36, -110, -140, -51], "900 K": [-17, -43, -149, -74]}, "seebeck_coefficient_with_scattering_by_density_of_states_microvolt_per_K": {"300 K": [-97, null, null, -6], "600 K": [19, -44, null, -12], "900 K": [31, 13, -77, -20]}, "seebeck_coefficient_by_axis_microvolt_per_K": {"best conducting": {"300 K": [null, -235, -79, -26], "600 K": [-38, -112, -140, -51], "900 K": [-14, -44, -150, -76]}, "second": {"300 K": [null, -238, -80, -26], "600 K": [-33, -108, -140, -52], "900 K": [-17, -40, -148, -77]}, "third": {"300 K": [null, null, null, -26], "600 K": [null, null, -140, -49], "900 K": [-19, -45, -148, -70]}}, "conductivity_over_relaxation_time_1e18_per_ohm_m_s": {"300 K": [null, null, 22, 110], "600 K": [4.7, 5.2, 19, 110], "900 K": [11, 11, 19, 100]}, "conductivity_over_relaxation_time_by_axis_1e18_per_ohm_m_s": {"best conducting": {"300 K": [null, 3.0, 22, 110], "600 K": [4.8, 5.3, 19, 110], "900 K": [11, 11, 19, 110]}, "second": {"300 K": [null, 2.9, 22, 110], "600 K": [4.8, 5.2, 19, 110], "900 K": [11, 11, 19, 100]}, "third": {"300 K": [null, null, 21, 110], "600 K": [null, 5.1, 19, 100], "900 K": [11, 11, 19, 100]}}, "undoped_seebeck_coefficient_microvolt_per_K": {"300 K": -44, "600 K": -26, "900 K": -14}, "undoped_seebeck_coefficient_with_scattering_by_density_of_states_microvolt_per_K": {"300 K": null, "600 K": 26, "900 K": 32}, "undoped_seebeck_coefficient_by_axis_microvolt_per_K": {"best conducting": {"300 K": null, "600 K": null, "900 K": -11}, "second": {"300 K": null, "600 K": null, "900 K": -14}, "third": {"300 K": null, "600 K": null, "900 K": -16}}, "undoped_conductivity_over_relaxation_time_1e18_per_ohm_m_s": {"300 K": null, "600 K": 4.7, "900 K": 11}, "undoped_conductivity_over_relaxation_time_by_axis_1e18_per_ohm_m_s": {"best conducting": {"300 K": null, "600 K": 4.7, "900 K": 11}, "second": {"300 K": null, "600 K": 4.7, "900 K": 11}, "third": {"300 K": null, "600 K": null, "900 K": 11}}, "undoped_carriers_of_each_sign_per_cm3": {"300 K": 1.1e+18, "600 K": 1.1e+19, "900 K": 3.1e+19}, "fermi_level_above_the_conduction_band_bottom_eV": {"300 K": [-0.06, -0.01, 0.09, 0.38], "600 K": [-0.08, -0.05, 0.06, 0.37], "900 K": [-0.08, -0.07, 0.03, 0.36]}, "conductivity_mass_in_electron_masses": {"300 K": [null, null, 0.13, 0.26], "600 K": [0.13, 0.13, 0.15, 0.27], "900 K": [0.16, 0.16, 0.17, 0.27]}, "seebeck_mass_in_electron_masses": {"300 K": [null, 0.65, 0.6, 0.86], "600 K": [0.63, 0.63, 0.63, 0.85], "900 K": [0.66, 0.66, 0.67, 0.86]}, "highest_power_factor_over_relaxation_time_1e10_W_per_m_K2_s": {"300 K": null, "600 K": 38, "900 K": 61}, "doping_at_that_power_factor_per_cm3": {"300 K": null, "600 K": 1e+20, "900 K": 4e+20}, "seebeck_coefficient_at_that_power_factor_microvolt_per_K": {"300 K": null, "600 K": -136, "900 K": -113}, "gap_of_these_bands_eV": 0.13}, "structure": {"cell": {"a": 13.652, "b": 4.116, "c": 10.084, "beta": 119.44}, "sites": [["Sn", "2a", 0, 0, 0], ["Sn", "4i", 0.2024, 0, 0.8048], ["Sn", "4i", 0.3973, 0, 0.6065], ["Se", "2c", 0, 0, 0.5], ["S", "4i", 0.2015, 0, 0.2948], ["S", "4i", 0.4044, 0, 0.1044]], "relaxed_in": "r²SCAN+rVV10", "starting_structure": "a calculated one from the Alexandria database"}, "ground_state": {"method": "r²SCAN+rVV10", "program": "dft", "energy_above_hull_meV_per_atom": 84, "magnetic_order": "none"}, "notes_on_the_results": {"notes": ["The bands are r²SCAN's, corrected by a fit to HSE06's own levels at 53 k-points. Near the edges the fit misses a point that is left out of it by about 13 meV, on average.", "The bands have a gap of 0.13 eV, against a gap of 0.16 eV in r²SCAN with spin–orbit coupling. A narrow gap or an overlap can change much with the method, and these results with it. HSE06 was made self-consistent on a thin k-mesh, which can widen a narrow gap by about 0.05 eV.", "Within 0.3 eV of their bottom, the conduction bands have minima at a point near k = (0.34, 0.49, −0.39) (2 valleys), at a point near k = (0.93, 0.05, −0.48) (one valley, 0.01 eV higher) and at a point near k = (0, 0, 0.39) (one valley, 0.01 eV higher). Here k is in the reciprocal axes of the conventional cell. Valleys with a barrier of under 15 meV between them count as one. Where two bands cross, the interpolation can make the crossing look like a valley.", "The sums count the calculated bands' states within 1.2 eV of the band edges, with BoltzTraP2's limit on the Fermi function's argument (fd._FD_XMAX) set to 60. For the second set, our script finds the mean squared velocity at each energy in bins of 0.005 meV, on up to eight randomly shifted k-meshes.", "BoltzTraP2 interpolated the bands from 3,448 k-points that symmetry leaves distinct, and misses further points near the edges by about 1 meV. The crystal's lattice planes lie up to 8.8 Å apart, so each k-point near a band edge was put on a line of 12 across the zone, at right angles to those planes. As a check, the sums were repeated with lines of half as many, and with a Fourier series that is smoother from one line to the next, and on a coarser mesh of the interpolated bands, each time with other random shifts. That changes the given tables of Seebeck coefficients and conductivities by 5% or less, with a coefficient's size taken as at least 86 μV/K and at most 500. Any that it changes by over 5%, or doesn't give, is null, as is an axis's coefficient wherever its conductivity is. So is any mass or power factor that rests on one, or itself changes by over 10%, or whose best doping isn't settled.", "If the real crystal has a gap, even HSE06 may leave it too narrow or closed, since the structure was relaxed without one, which can move the bonds that set it.", "The undoped crystal's own electrons and holes change the coefficient by 10 μV/K or more up to 10¹⁸ per cm³ at 300 K, up to 10¹⁹ at 600 K and up to 10²⁰ at 900 K, and the second set's often at heavier doping and lower temperature too. Those values hang on the gap, and on giving electrons and holes the same relaxation time.", "The undoped values hang on the gap, and the coefficient above all on the assumption that electrons and holes have the same relaxation time. At 600 and 900 K the two sets disagree even in its sign, so the bands alone don't settle it.", "The remaining notes are on the crystal's structure and ground state.", "The ground state's bands, in r²SCAN+rVV10, touch or overlap only slightly, and that functional can close a real gap."]}, "run_times": {"this_property": ["r²SCAN single point, 2 runs (10 atoms): 10 s (48 k-points) and 12 s (144 k-points) on 4 vCPUs (Intel Xeon).", "r²SCAN single point with band energies (10 atoms, 108 k-points, bands at 158 k-points): 25 s on 16 vCPUs (Intel Xeon).", "r²SCAN single point with band energies, 3 runs (10 atoms, 108 k-points): from 20 s (bands at 7 k-points) to 31 s (bands at 52 k-points) on 4 vCPUs (Intel Xeon), summing to 77 s.", "r²SCAN+SOC single point with band energies, 12 runs (10 atoms, 108 k-points): from 23 s (bands at 8 k-points) to 94 s (bands at 122 k-points) on 16 vCPUs, summing to 8.6 min.", "Gaussian-process model of a hybrid's correction to the bands, 4 runs: 1 to 2 s each on 4 vCPUs (AMD EPYC), summing to 6 s.", "HSE06+SOC single point with band energies, 3 runs (10 atoms, 24 k-points, light settings): from 2.2 min (bands at 12 k-points) to 3.8 min (bands at 18 k-points) on 16 vCPUs (Intel Xeon), summing to 8.8 min.", "r²SCAN+SOC single point with band energies, 21 runs (10 atoms, 108 k-points): from 26 s (bands at 128 k-points) to 2.1 min (bands at 129 k-points) on 16 vCPUs (Intel Xeon), summing to 25 min.", "BoltzTraP2, band interpolation and Boltzmann transport, 3 runs (10 atoms, 7 bands): from 2.4 min (2,513 irreducible k-points) to 4.0 min (3,448 irreducible k-points) on 16 vCPUs (AMD EPYC), summing to 9.0 min.", "BoltzTraP2, band interpolation and Boltzmann transport (10 atoms, 7 bands, 3,448 irreducible k-points): 99 s on 4 vCPUs (AMD EPYC).", "BoltzTraP2, band interpolation and search for valleys (10 atoms, 7 bands, 752 irreducible k-points): 26 s on 4 vCPUs (Intel Xeon).", "Together these used 14 vCPU-hours."]}}